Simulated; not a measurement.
{"formula": "VPt6Al", "space_group": "P4/mmm", "property": "Bader charges", "method": {"name": "r²SCAN, with Bader's analysis of the density", "program": "our DFT code", "known_error": "In our tests on over 100 crystals, our DFT code's and VASP's mean charges of an element differed by 0.01 e in the median, and by about 0.3 e at most, in perchlorates, where our DFT code's match a calculation with all the electrons."}, "notes": ["Sites are numbered by element in the order of the structure's list, and are given only where an element's atoms differ by 0.05 e or more.", "A Bader charge is not an oxidation state: in a salt it's usually smaller, and in an alloy it also counts how the atoms share the space.", "Our own script averages the atoms' charges, and gives any maximum of the density on a bond between two like atoms of a non-metal or metalloid to those atoms.", "Electrons between the atoms, as in an electride, count as an atom's unless the density has a maximum there.", "The values leave out spin–orbit coupling.", "The remaining notes are on the crystal's structure and ground state.", "r²SCAN can give a metal moments that are too large, or that the real one lacks, and can choose the wrong order."], "values": {"mean_charges_e": {"V": 1.44, "Pt": -0.6, "Al": 2.13}, "charges_of_unlike_sites_e": {"Pt1": -0.45, "Pt2": -0.77, "Pt3": -0.59}, "mean_basin_volumes_Å3": {"V": 9.0, "Pt": 17.3, "Al": 5.3}}, "structure": {"cell": {"a": 3.891, "c": 7.789}, "sites": [["V", "1a", 0, 0, 0], ["Pt", "1c", 0.5, 0.5, 0], ["Pt", "1d", 0.5, 0.5, 0.5], ["Pt", "4i", 0, 0.5, 0.2476], ["Al", "1b", 0, 0, 0.5]], "relaxed_in": "r²SCAN", "starting_structure": "a calculated one from the Alexandria database"}, "ground_state": {"method": "r²SCAN", "program": "our DFT code", "energy_above_hull_meV_per_atom": 0, "magnetic_order": "antiferromagnetic"}, "run_times": {"this_property": ["Our DFT code, r²SCAN single point with Bader charges (16 atoms, 392 k-points, spin-polarised): 46 s on 16 vCPUs (AMD EPYC)."]}}